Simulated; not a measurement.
{"formula": "Mn4BiSb3", "space_group": "Pmm2", "property": "electric field gradients and quadrupole couplings", "method": {"name": "r²SCAN", "program": "dft", "known_error": "In our tests on 74 crystals, none a known magnet or with a U, 83 quadrupole couplings lay typically 10% from the measured ones, but small ones can be far off, and in four salts with nearly degenerate d orbitals Fe's Mössbauer splittings were mostly 1.6 to 3 times too large."}, "notes": ["The gradients are for atoms at rest. Vzz is the tensor's principal value of largest size. A coupling is the size of eQVzz/h, for the isotope's tabulated quadrupole moment Q (Stone, IAEA, INDC(NDS)-0833, 2021, and for Bi arXiv:2503.19488). A site's number counts its element's sites in the structure's order. The gradients are calculated with harder PAW data than usual, which can change the gradients at elements other than Bi by about a tenth.", "Spin–orbit coupling is left out, which can move the gradients at and beside Bi and Sb. In our tests it moved some heavy elements' by next to nothing, and Bi's in Bi₂Se₃ by over half.", "The gradients are those of the magnetic state, whose order, uneven filling of the orbitals or slight distortion can give a site a gradient or an asymmetry that the structure's symmetry forbids. Where it makes a site's atoms differ, the largest is given. An NQR line leaves out the hyperfine field of that order, which would split it.", "The remaining notes are on the crystal's structure and ground state.", "r²SCAN can give a metal moments that are too large, or that the real one lacks, and can choose the wrong order.", "r²SCAN's large moments on Mn made several metals' volumes over 5% too large in our tests."], "structure": {"cell": {"a": 4.191, "b": 5.869, "c": 7.251}, "sites": [["Mn", "2g", 0, 0.2533, 0], ["Mn", "2h", 0.5, 0.2541, 0.4863], ["Bi", "1a", 0, 0, 0.6607], ["Sb", "1b", 0, 0.5, 0.3288], ["Sb", "1c", 0.5, 0, 0.1586], ["Sb", "1d", 0.5, 0.5, 0.8253]], "relaxed_in": "r²SCAN", "starting_structure": "a calculated one from the Materials Project"}, "values": {"sites": {"Mn1": {"Vzz_1e21_V_per_m2": -2.58, "asymmetry": 0.06, "isotope": "55Mn", "quadrupole_coupling_size_MHz": 20.6, "highest_NQR_line_MHz": 6.17}, "Mn2": {"Vzz_1e21_V_per_m2": -2.65, "asymmetry": 0.0, "isotope": "55Mn", "quadrupole_coupling_size_MHz": 21.2, "highest_NQR_line_MHz": 6.35}, "Bi": {"Vzz_1e21_V_per_m2": 10.8, "asymmetry": 0.07, "Vzz_axis": "along b", "isotope": "209Bi", "quadrupole_coupling_size_MHz": 111, "highest_NQR_line_MHz": 18.4}, "Sb1": {"Vzz_1e21_V_per_m2": 3.96, "asymmetry": 0.04, "isotope": "121Sb", "quadrupole_coupling_size_MHz": 52.0, "highest_NQR_line_MHz": 15.6}, "Sb2": {"Vzz_1e21_V_per_m2": 3.04, "asymmetry": 0.25, "isotope": "121Sb", "quadrupole_coupling_size_MHz": 39.9, "highest_NQR_line_MHz": 11.8}, "Sb3": {"Vzz_1e21_V_per_m2": 2.76, "asymmetry": 0.25, "isotope": "121Sb", "quadrupole_coupling_size_MHz": 36.3, "highest_NQR_line_MHz": 10.7}}}, "ground_state": {"method": "r²SCAN", "program": "dft", "energy_above_hull_meV_per_atom": 3, "magnetic_order": "ferromagnetic"}, "notes_on_the_results": {"notes": ["By Löwdin's projections, Bi's p orbital along the axis of Vzz holds 1.23 electrons, and the two across it 1.27 each on average. These counts move charge from anions to cations, so they compare only between sites with like neighbours, and to about 0.03 electron. In our tests an imbalance of under 0.2 electron followed the gradient poorly.", "At Mn1, Mn2, Sb1, Sb2 and Sb3, a coarser mesh of k-points may change the gradient by up to a quarter, or by 0.04 × 10²¹ V/m² where it is small."]}, "run_times": {"this_property": ["r²SCAN single point with electric field gradients, 2 runs (8 atoms, spin-polarised, 800 eV cutoff): 3.0 min (1,056 k-points) and 6.8 min (2,240 k-points) on 16 vCPUs (AMD EPYC).", "r²SCAN single point (8 atoms, 480 k-points, spin-polarised): 51 s on 16 vCPUs (AMD EPYC).", "Together these used 2.8 vCPU-hours."]}}